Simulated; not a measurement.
{"formula": "Sr3Co2Ga3", "space_group": "C2/m", "property": "relaxed structure and formation energy", "method": {"name": "r²SCAN", "program": "dft", "known_error": "On magnetic metals in our tests, it missed measured formation enthalpies by 0.08 eV per atom and volumes by 2% on average. Its competing phases and elements may have used any of our builds. Put on one zero, their energies agreed within 0.13 meV per atom in nine of ten, but about one magnetic run in fifty ended in another state."}, "notes": ["A learned potential took the relaxation's first steps, and DFT finished it. No distortion of lower symmetry was looked for, except any that an order of spins or orbitals brings, so the crystal may be unstable against one.", "The hull is built from a list of measured and predicted phases of these elements, in the same method. Most of those were relaxed by a learned potential and then loosely by DFT, which in a few left the potential's cell as it was.", "In our tests the cohesive energies of 22 transition metals missed by 0.4 eV per atom on average, and a compound carries its elements' errors in proportion.", "The states at the Fermi level are averaged over about 0.1 eV.", "A label such as Sr1 counts that element's sites, in the structure's order.", "Our list of phases has no other structure of this formula, so none was compared.", "r²SCAN puts the magnetic metals Cr, Fe and Co too low in energy beside many of their compounds, so one that has been made can seem unstable, most of all where that element is among its competing phases. In our tests, the formation energies of CoSb, Co₂P, Zr₂Co, HfCo₂, FeGe, FeSi and Cr₃Si lay about 0.1 to 0.2 eV per atom above measured ones, but those of Pt's alloys with Cr or Fe (CrPt₃, FePt, FePt₃ and Fe₃Pt) lay about as far below.", "r²SCAN can give a metal moments that are too large, or that the real one lacks, and can choose the wrong order."], "values": {"formation_energy_eV_per_atom": -0.214, "energy_above_hull_meV_per_atom": 162, "cohesive_energy_eV_per_atom": 3.13, "band_gap_eV": 0.0, "states_at_fermi_level_per_eV_per_atom": 0.65, "unenhanced_sommerfeld_coefficient_mJ_per_K2_per_mol_of_atoms": 1.52, "density_g_per_cm3": 4.97, "volume_Å3_per_atom": 24.64, "magnetic_order": "antiferromagnetic", "kind_of_order_is_decided_in_this_method": true, "net_moment_μB_per_formula_unit": 0.0, "dimensions_of_bonding": 3, "is_polar": false, "nearest_neighbours_Å": {"Co–Co": 2.31, "Co–Ga": 2.42, "Sr–Co": 2.9, "Sr–Ga": 3.3}, "neighbours": {"Sr1": "8 Ga (4 at 3.30 and 4 at 3.43 Å) and 2 Sr at 3.84 Å", "Sr2": "4 Co (1 at 2.90, 1 at 3.26 and 2 at 3.42 Å), 7 Ga at 3.37 to 3.82 Å and 1 Sr at 3.84 Å", "Co": "2 Co at 2.31 Å, 3 Ga (2 at 2.42 and 1 at 2.47 Å) and 4 Sr (1 at 2.90, 1 at 3.26 and 2 at 3.42 Å)", "Ga1": "8 Sr (4 at 3.37 and 4 at 3.43 Å)", "Ga2": "3 Co (2 at 2.42 and 1 at 2.47 Å) and 6 Sr (2 at 3.30, 2 at 3.39 and 2 at 3.48 Å)"}, "shortest_distances_of_other_pairs_Å": {"Ga–Ga": 3.82}, "lowest_mixture_of_other_formulas": [{"formula": "Sr8Ga7", "space_group": "P2_13", "share_of_atoms": 0.625, "formation_energy_eV_per_atom": -0.481, "structure_is_from": "the Materials Project"}, {"formula": "Co", "share_of_atoms": 0.25}, {"formula": "SrGa2", "space_group": "P6/mmm", "share_of_atoms": 0.125, "formation_energy_eV_per_atom": -0.602, "structure_is_from": "the Materials Project"}], "energy_above_that_mixture_meV_per_atom": 162}, "structure": {"cell": {"a": 17.95, "b": 3.968, "c": 5.606, "beta": 99.12}, "sites": [["Sr", "2a", 0, 0, 0], ["Sr", "4i", 0.1536, 0, 0.5599], ["Co", "4i", 0.2258, 0, 0.061], ["Ga", "2d", 0, 0.5, 0.5], ["Ga", "4i", 0.351, 0, 0.9325]], "relaxed_in": "r²SCAN", "before_relaxation": {"source": "a calculated one from the Alexandria database", "space_group": "C2/m", "cell": {"a": 17.767, "b": 4.032, "c": 5.57, "beta": 98.57}, "sites": [["Sr", "2a", 0, 0, 0], ["Sr", "4i", 0.1559, 0, 0.5639], ["Co", "4i", 0.2263, 0, 0.0671], ["Ga", "2d", 0, 0.5, 0.5], ["Ga", "4i", 0.3508, 0, 0.9313]]}}, "notes_on_the_results": {"notes": ["The formation energy is relative to fcc Sr (ferromagnetic in r²SCAN, unlike the real metal; the moments lower that metal by about 8 meV per Sr atom), ferromagnetic fcc Co (lower in r²SCAN than its usual form) and α-Ga."]}, "run_times": {"relaxation_and_ground_state": ["The learned potential PET-OMat, first guess at the structure, which DFT may not use (8 atoms): 13 s on 4 vCPUs (AMD EPYC).", "r²SCAN single point, 2 runs (8 atoms): 16 s (48 k-points, spin-polarised) and 16 s (200 k-points, light settings) on 4 vCPUs (Intel Xeon).", "r²SCAN single point, 17 runs (spin-polarised): from 5 s (8 atoms, 200 k-points, light settings) to 57 s (16 atoms, 256 k-points) on 16 vCPUs, summing to 7.0 min.", "r²SCAN relaxation, 3 runs (spin-polarised): from 40 s (16 atoms, 100 k-points, 5 steps) to 75 s (8 atoms, 512 k-points, 4 steps) on 16 vCPUs (Intel Xeon), summing to 2.7 min.", "r²SCAN single point with band energies (16 atoms, 256 k-points, bands at 190 k-points, spin-polarised): 86 s on 16 vCPUs (Intel Xeon).", "Together these used 3.0 vCPU-hours."]}}